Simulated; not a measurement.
{"formula": "YbIn3", "space_group": "Pm-3m", "property": "relaxed structure and ground state", "method": {"name": "vdW-DF2", "program": "VASP 6.6.1", "in_general": "The crystal is relaxed with density functional theory in VASP, a plane-wave PAW code, using vdW-DF2, a nonlocal van der Waals functional, with spin. DFT starts from a learned potential's guess (PET-MAD or PET-OMat) where that lies near the starting structure, and from the starting structure too where the guess goes far. A few collinear magnetic orders are tried wherever a moment survives, and the relaxation keeps the starting symmetry unless such an order lowers it. All this is at 0 K, for perfectly ordered crystals, without zero-point energy, spin–orbit coupling or a Hubbard U. VASP gives the energies, forces and stresses, and our own optimiser moves the atoms and the cell, with the stress corrected for the finite cutoff."}, "notes": ["Yb's 4f electrons are in the valence. Functionals often place such levels poorly, and we haven't tested vdW-DF2 on them."], "structure": {"cell": {"a": 4.882}, "sites": [["Yb", "1a", 0, 0, 0], ["In", "3c", 0, 0.5, 0.5]], "relaxed_in": "vdW-DF2", "starting_structure": "a measured one from the Crystallography Open Database", "before_relaxation": {"space_group": "Pm-3m", "cell": {"a": 4.611}, "sites": [["Yb", "1a", 0, 0, 0], ["In", "3c", 0, 0.5, 0.5]]}}, "values": {"volume_Å3_per_atom": 29.08, "density_g_per_cm3": 7.39, "formation_energy_eV_per_atom": -0.235, "band_gap_eV": 0.0, "magnetic_order": "none"}, "measured": ["Measured at an unlisted temperature: a = 4.611 Å (Buschow et al., Journal of Chemical Physics 50, 137, 1969; COD 1537967). The relaxed volume is 18.7% larger."], "notes_on_the_results": {"notes": ["Relaxed YbIn₃: space group Pm-3m, 4 atoms in the primitive cell, 29.08 Å³ per atom, 7.39 g/cm³", "Neighbours: Yb has 12 In at 3.45 Å [cuboctahedron]. In has 4 Yb at 3.45 Å and 8 In at 3.45 Å [cuboctahedron].", "DFT ends in this structure both from the starting structure and from a learned potential's guess.", "Formation energy: −0.235 eV per atom, from fcc Yb (space group Fm-3m) and tetragonal In (space group I4/mmm).", "Magnetism: no moments survive from a start with parallel spins.", "Band gap (vdW-DF2): none, so it is a metal. The density of states at the Fermi level, averaged over about 0.1 eV, is 0.73 per eV per atom."]}, "run_times": {"this_calculation": ["VASP, vdW-DF2 single point, 2 runs (4 atoms, 54 k-points, spin-polarised, light settings): 32 to 33 s each on 16 vCPUs.", "The learned potential PET-OMat, finite-difference Hessian to precondition DFT's relaxation, 4 runs (4 atoms): 9 to 12 s each on 4 vCPUs (Intel Xeon), summing to 41 s.", "VASP, vdW-DF2 relaxation, 4 runs (4 atoms): from 93 s (54 k-points, 3 steps) to 4.2 min (11×11×11 k-mesh, 3 steps) on 16 vCPUs, summing to 13 min.", "VASP, vdW-DF2 single point with band energies (4 atoms, 500 k-points, bands at 72 k-points): 97 s on 16 vCPUs (AMD EPYC).", "Together these used 4.2 vCPU-hours."]}}